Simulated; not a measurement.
{"formula": "NaCoF6", "space_group": "R-3m", "property": "altermagnetism and spin splitting", "method": {"name": "r²SCAN+U (U = 2.3 eV on Co)", "program": "dft", "known_error": "Its classing of a given order agreed with a second analysis for all 137 antiferromagnets in our tests, so it is as sure as the calculated order and structure."}, "notes": ["In the calculated order, spins are opposed in all of the Co–Co pairs at 4.65 Å and in none at 5.97 Å. The real crystal's pattern can be another.", "The remaining notes are on the crystal's structure and ground state.", "In our tests on five chlorides and bromides, the gap in r²SCAN with a U was up to 1.5 eV too narrow. We have tested no fluoride, whose gap may be several eV too narrow.", "r²SCAN+U can choose the wrong magnetic order, or give one to a crystal that really has none."], "caution": "The crystal's structure or ground state is in some doubt; see the notes after the results.", "structure": {"cell": {"a": 7.142, "c": 6.474}, "sites": [["Na", "3a", 0, 0, 0], ["Co", "3b", 0, 0, 0.5], ["F", "18h", 0.1143, 0.8857, 0.659]], "relaxed_in": "r²SCAN+U (U = 2.3 eV on Co)", "starting_structure": "a calculated one, made by putting other elements into a structure from the Materials Project or the Crystallography Open Database and relaxing it with the learned potential PET-OMat"}, "values": {"is_altermagnet": false, "largest_spin_moment_within_a_sphere_μB": 1.52}, "ground_state": {"method": "r²SCAN+U", "program": "dft", "energy_above_hull_meV_per_atom": 19, "magnetic_order": "antiferromagnetic"}, "notes_on_the_results": {"notes": ["It isn't an altermagnet, since a translation takes one spin's atoms to the other's, which makes the two spins' bands the same at every k-point. None of the orders that were searched is one.", "The remaining notes are on the crystal's structure and ground state.", "Another structure of this formula, one from OQMD in space group P-1, lies 15 meV per atom below the crystal."]}}